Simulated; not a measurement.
{"formula": "CaLaAlO4", "space_group": "I4mm", "property": "Pockels effect", "method": {"name": "r²SCAN perturbation theory for χ⁽²⁾, the Raman tensors, the Born charges and the vibrations at Γ, in a clamped cell at 0 K and at low optical frequency", "program": "The DFT code, with our own scripts for combining those by Veithen, Gonze and Ghosez's formula", "known_error": "In our tests on ten bulk crystals with gaps over 1.5 eV in r²SCAN, a main entry was typically 16% from the measured one and 0.6 to 1.3 times it, but three or four times off against films of AlN and GaN, and other entries were rougher."}, "notes": ["r is in Voigt's notation, with x, y and z along a, b and c. Symmetry gives the entries that aren't listed, and all change sign in the inverted crystal.", "Each largest value is over all polarisations of the light and directions of the field. The field's sense, which isn't given, is the one that makes r positive, and its parts' signs follow that.", "A field E changes the refractive index n by −n³rE/2.", "The remaining notes are on the crystal's structure and ground state.", "The gap in r²SCAN is typically 20 to 30% too narrow, by our tests."], "values": {"largest_r_pm_per_V": 2.53, "largest_n3r_pm_per_V": 20.5, "largest_n3r_over_the_permittivity_along_the_field_pm_per_V": 1.1, "of_the_largest_r": {"light_polarised": "along c", "field": "along c", "electrons_part_pm_per_V": 0.48, "ions_part_pm_per_V": 2.04, "clamped_permittivity_along_the_field": 18.6, "vibrations_that_give_most": [{"frequency_cm-1": 248, "part_pm_per_V": 1.02, "kinetic_energy": "37% on O, 33% on Al and 27% on La"}, {"frequency_cm-1": 296, "part_pm_per_V": 1.01, "kinetic_energy": "41% on Ca, 26% on O, 19% on La and 14% on Al"}, {"frequency_cm-1": 530, "part_pm_per_V": 0.55, "kinetic_energy": "67% on O and 33% on Al"}]}, "r_pm_per_V": {"r33": -2.53, "r51": 0.96, "r13": 0.07}, "electrons_parts_pm_per_V": {"r33": -0.48, "r51": 0.41, "r13": 0.42}, "ions_parts_pm_per_V": {"r33": -2.04, "r51": 0.55, "r13": -0.35}, "refractive_indices_for_light_polarised": {"across c": 1.988, "along c": 2.01}}, "structure": {"cell": {"a": 3.701, "c": 12.346}, "sites": [["Ca", "2a", 0, 0, 0], ["La", "2a", 0, 0, 0.2844], ["Al", "2a", 0, 0, 0.6285], ["O", "2a", 0, 0, 0.4765], ["O", "2a", 0, 0, 0.8103], ["O", "4b", 0, 0.5, 0.1407]], "relaxed_in": "r²SCAN", "starting_structure": "a calculated one, made by putting other elements into a structure from the Materials Project or the Crystallography Open Database and relaxing it with the learned potential PET-OMat"}, "ground_state": {"method": "r²SCAN", "program": "dft", "energy_above_hull_meV_per_atom": 29, "magnetic_order": "none"}, "notes_on_the_results": {"notes": ["The electrons' response keeps r²SCAN's own gap, which is about 3.7 eV on its k-mesh, though a mesh can miss the band edges. The cell is clamped, as above its acoustic resonances, so the part that a piezoelectric strain adds is left out.", "The product n³r is largest for about the same light and field as r.", "The ratio of n³r to the clamped permittivity along the field is largest for about the same light and field as r."]}, "run_times": {"this_property": ["r²SCAN DFPT Raman tensors and χ⁽²⁾ with their ground state (7 atoms, 5×5×5 k-mesh, further k-points of its own for the field's response): 10 s on 16 vCPUs (AMD EPYC).", "r²SCAN DFPT Γ-point phonons, permittivity and Born charges with their ground state (7 atoms, 100 k-points, further k-points of its own for the field's response): 18 s on 4 vCPUs (AMD EPYC 9R45).", "Together these used 3.9 vCPU-minutes."]}}